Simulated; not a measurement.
{"formula": "C5H4AgN2O6Re", "space_group": "P2_1/c", "property": "orbital make-up of the electronic states", "method": {"name": "r²SCAN+rVV10, with Löwdin's projections of the states", "program": "our DFT code", "known_error": "In our tests on 61 crystals, our DFT code and VASP agreed within 0.05 eV on a centre and 1 point on a share nine times in ten, but another choice of orbitals often changes a share by 10 to 60% of itself, and typically moves a centre by 0.1 eV, or by 0.3 for an early metal's d and 0.7 for a metal's p."}, "notes": ["Our DFT code projects the states on free atoms' orbitals, made orthogonal by Löwdin's method, and our own script averages over energy, so counts and shares are approximate.", "A shell's centre is the mean energy of the middle 80% of its filled states, over all its element's atoms, and its marks are the means around their 10% and 90% points. Its count includes its share of the bonds, so a formally empty shell has one too.", "What a shell has below the lowest energy that is counted, as in the 2s bands of N, O and F, is left out, so its count can be short.", "Energies are from the valence-band top, and states are counted down to −12 eV. A shell may have gaps between its marks, so its centre is a mean and needn't be a level. Weight in a distant band can pull a mark far out, and the centre too.", "The shares of the highest filled and the lowest empty state are means over any states that are degenerate with them. Those within 0.3 eV can differ, since a flatter band nearby can outweigh that state.", "The rest of the states lies in shells that aren't named, such as most elements' outer s, or in no orbital, as between the atoms. Most metals' empty p shells aren't projected on, so their neighbours' counts and shares take in part of that weight.", "These states are calculated without spin–orbit coupling, which would split Re 5d.", "The remaining notes are on the crystal's structure and ground state.", "r²SCAN+rVV10 puts Cu's and Ag's filled d levels too high, so such a compound's gap is typically 0.6 to 1.1 eV too narrow, and can close."], "values": {"filled_shells": {"Ag 4d": {"electrons_per_atom": 9.8, "centre_eV": -1.85, "lower_mark_eV": -3.7, "upper_mark_eV": -0.6}, "Re 5d": {"electrons_per_atom": 3.9, "centre_eV": -5.92, "lower_mark_eV": -6.5, "upper_mark_eV": -5.2}, "C 2p": {"electrons_per_atom": 2.3, "centre_eV": -6.24, "lower_mark_eV": -9.6, "upper_mark_eV": -2.4}, "O 2p": {"electrons_per_atom": 4.7, "centre_eV": -4.13, "lower_mark_eV": -7.3, "upper_mark_eV": -2.2}, "N 2p": {"electrons_per_atom": 3.3, "centre_eV": -5.35, "lower_mark_eV": -9.2, "upper_mark_eV": -2.2}, "H 1s": {"electrons_per_atom": 0.5, "centre_eV": -7.03, "lower_mark_eV": -10.0, "upper_mark_eV": -4.4}}, "shares_within_0.3_eV_of_the_valence_band_top_percent": {"Ag 4d": 55, "N 2p": 16, "O 2p": 10, "C 2p": 4, "Re 5d": 1, "H 1s": 1, "the rest": 13}, "shares_within_0.3_eV_of_the_conduction_band_bottom_percent": {"N 2p": 43, "C 2p": 42, "O 2p": 9, "Ag 4d": 2, "Re 5d": 1, "the rest": 4}, "shares_of_the_highest_filled_state_percent": {"Ag 4d": 51, "N 2p": 18, "O 2p": 10, "C 2p": 5, "H 1s": 2, "Re 5d": 1, "the rest": 14}, "shares_of_the_lowest_empty_state_percent": {"N 2p": 47, "C 2p": 40, "O 2p": 7, "Ag 4d": 1, "the rest": 4}}, "structure": {"cell": {"a": 5.795, "b": 11.776, "c": 14.517, "beta": 110.69}, "sites": [["Ag", "4e", 0.1725, 0.2432, 0.2018], ["Re", "4e", 0.3307, 0.5468, 0.8027], ["C", "4e", 0.0247, 0.7037, 0.028], ["C", "4e", 0.0287, 0.7019, 0.1245], ["C", "4e", 0.3225, 0.1908, 0.9218], ["C", "4e", 0.3264, 0.1896, 0.0179], ["C", "4e", 0.4743, 0.6314, 0.4012], ["O", "4e", 0.0654, 0.0199, 0.2233], ["O", "4e", 0.2455, 0.6489, 0.8702], ["O", "4e", 0.3023, 0.5864, 0.4295], ["O", "4e", 0.4753, 0.6273, 0.3175], ["O", "4e", 0.483, 0.5508, 0.1172], ["O", "4e", 0.4875, 0.6144, 0.7369], ["N", "4e", 0.1441, 0.2448, 0.8505], ["N", "4e", 0.152, 0.242, 0.0429], ["H", "4e", 0.1658, 0.6609, 0.0082], ["H", "4e", 0.1732, 0.6575, 0.1817], ["H", "4e", 0.1675, 0.5553, 0.3702], ["H", "4e", 0.4619, 0.1479, 0.901]], "relaxed_in": "r²SCAN+rVV10", "starting_structure": "a measured one from the Crystallography Open Database"}, "ground_state": {"method": "r²SCAN+rVV10", "program": "our DFT code", "energy_above_hull_meV_per_atom": 213, "magnetic_order": "none"}, "run_times": {"this_property": ["Our DFT code, r²SCAN+rVV10 single point with density of states (76 atoms, 45 k-points, 200-point k-mesh for the density of states): 2.4 min on 16 vCPUs (AMD EPYC)."]}}